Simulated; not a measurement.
{"formula": "LaCuOS", "space_group": "P4/nmm", "property": "effective masses", "method": {"name": "r²SCAN without spin–orbit coupling or phonons, as the bare bands' conductivity masses, averaged over each edge's carriers at 300 K", "program": "The DFT code and BoltzTraP2 26.3.1", "known_error": "In our tests against HSE06 with spin–orbit coupling, r²SCAN's mean masses were 8% off for the electrons of 12 semiconductors and 13% off for the holes of nine, which were mostly too light."}, "notes": ["A carrier's mass is the harmonic mean over directions.", "The distance to the next band is the least at one k-point, among the states within 0.1 eV of the edge.", "The remaining notes are on the crystal's structure and ground state.", "r²SCAN puts Cu's and Ag's filled d levels too high, so such a compound's gap is typically 0.6 to 1.1 eV too narrow, and can close."], "structure": {"origin_choice": 2, "cell": {"a": 3.98, "c": 8.535}, "sites": [["La", "2c", 0.25, 0.25, 0.3515], ["Cu", "2a", 0.75, 0.25, 0], ["O", "2b", 0.75, 0.25, 0.5], ["S", "2c", 0.25, 0.25, 0.8418]], "relaxed_in": "r²SCAN", "starting_structure": "a measured one from the Crystallography Open Database"}, "values": {"electron_mass_mₑ": 0.65, "electron_masses_by_direction_mₑ": {"in the ab plane": 0.46, "along c": 4.1}, "electron_density_of_states_mass_mₑ": 0.89, "effective_density_of_conduction_states_at_300_K_per_cm3": 2.1e+19, "conduction_bottom_at": "Γ", "distance_to_the_next_conduction_band_eV": 0.38, "hole_mass_mₑ": 1.2, "hole_masses_by_direction_mₑ": {"in the ab plane": 0.84, "along c": 4.7}, "hole_density_of_states_mass_mₑ": 2.4, "effective_density_of_valence_states_at_300_K_per_cm3": 9.6e+19, "valence_top_at": "Γ", "distance_to_the_next_valence_band_eV": 0.0}, "ground_state": {"method": "r²SCAN", "program": "dft", "energy_above_hull_meV_per_atom": 0, "magnetic_order": "none"}, "notes_on_the_results": {"notes": ["Two bands meet at the valence top."]}, "run_times": {"this_property": ["r²SCAN single point with band energies, 5 runs (8 atoms, 64 k-points): from 2 s (bands at 1 k-point) to 15 s (bands at 118 k-points) on 4 vCPUs, summing to 39 s.", "r²SCAN single point with band energies, 2 runs (8 atoms, 64 k-points, bands at 320 k-points): 6 to 9 s each on 16 vCPUs (AMD EPYC).", "BoltzTraP2, band interpolation and Boltzmann transport (8 atoms, 5 bands, 404 irreducible k-points): 13 s on 4 vCPUs (Intel Xeon).", "Together these used 7.5 vCPU-minutes."]}}